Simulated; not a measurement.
{"title": "Selective deposition: a molecule's loss from a full layer of SiMe₂(NMe₂)₂ [bis(dimethylamino)dimethylsilane] on amorphous SiO₂ with 4.1 OH per nm², by H₂O [water]", "notation": "A star marks what is bound to the surface. Where an atom or a bond is called the face's, it may be the layer's.", "scope": "Only a few sorts of loss were searched, and “the by-product” is whatever leaves the layer. No other isomer of what leaves was searched.", "series": [{"series": "Selective deposition: a molecule's loss from a layer of SiMe₂(NMe₂)₂ [bis(dimethylamino)dimethylsilane] on each surface, by H₂O [water]", "what_changes": "the surface"}, {"series": "Selective deposition: a molecule's loss from a layer of each inhibitor on amorphous SiO₂ with 4.1 OH per nm², by H₂O [water]", "what_changes": "the inhibitor"}, {"series": "Selective deposition: a molecule's loss from a layer of SiMe₂(NMe₂)₂ [bis(dimethylamino)dimethylsilane] on amorphous SiO₂ with 4.1 OH per nm², by each co-reactant", "what_changes": "the co-reactant"}], "method": {"slab": "The slab was cut from a glass that the learned potential PET-MAD-S 1.6 quenched from the melt, and that r²SCAN+rVV10 relaxed to zero stress. Its lower part is held, and the cut bonds there are capped with H or OH. That potential chose which silanols to condense, and annealed the top, and r²SCAN+rVV10 then chose among several forms. It carries a layer of SiC₄H₁₂N from SiMe₂(NMe₂)₂, held by Si–O bonds, in place of some of the face's H (SiMe₂(NMe₂)₂ + H* → SiC₄H₁₂N* + C₂H₇N), with 3 in the cell, or 2.1 per nm². Learned potentials proposed that packing, and it's full by our own criterion. For each sort of loss up to three molecules were tried, from the half that the potential finds better held (or the nearest pairs, for a disulfide), and the easiest is given. A weaker one may go sooner, and the last ones later. For this record DFT relaxed all but the 34 held atoms of the slab's 152 (Si₃₂C₁₂H₄₅N₃O₆₀), in a periodic cell of 12.05 by 12.04 Å at 91° (1.45 nm²) that is 30 Å high.", "dft": "Plane-wave PAW DFT, with a cutoff of 540 eV (around which the plane waves fade out), the Γ point alone, Gaussian smearing of 0.01 eV and a dipole correction. Each gas is one molecule in a box, at the same cutoff. Structures were converged on r²SCAN+rVV10's own forces, to 0.03 eV/Å unless a doubt says otherwise, by our optimiser, in which a learned potential only chooses the next point. Each energy is then a single point with a search for lower electronic states, magnetic ones included. The values in HSE06-D3(BJ), optB88-vdW, rev-vdW-DF2 and ωB97M-V are such single points on r²SCAN+rVV10's structures, and not those methods' own minima or saddles.", "search_for_poses": "The bound state is the lowest unreacted one that the searches for reactions met, so only places near the reacting sites were tried.", "search_for_reactions": "The sorts of reaction were chosen by rule, from the molecule's groups and the face's sites. Each was searched with the potential PET-MAD (PET-MAD-S 1.6, learned from r²SCAN without spin), with D3(BJ) added, from many docked starts at a few sites of each kind, by climbing from half-made bonds and by driving them. DFT followed the likeliest paths of the likeliest sorts, going by their tops and by how firmly their products are held. A product is its own path's, and a lower one may lie at another site. A saddle has a negative curvature in DFT, and was followed down on both sides. No barrier was searched for between the gas, the bound state and a path's own start. A lower path, or another reaction altogether, may exist.", "warnings": "The optimiser's points go through the program's interface for dynamics, which can warn of a trajectory's energy whenever the search jumps to an unrelated structure. A real change of electronic state at a given structure shows against its single point, and is then listed as a doubt.", "states": "All of these are r²SCAN+rVV10's, unless a key names another method. An atom's number is its place in the cell, and a bonded neighbour is any atom within about 1.3 times the sum of the covalent radii, which at a saddle can be a mere contact. Energies count from the surface before the step, with any arriving gas far away. An imaginary wavenumber is from DFT's curvature along a direction that the optimiser's model gave, so its size is a lower limit. A slab's gap and edges are those of the whole thin slab at its k-points, surface states and underside included, so they aren't the material's own. Where a molecule has no bound empty level, its LUMO is a state of its box. The dipole is the whole cell's, and is positive where its positive end is on top. Lists of vibrations hold the other atoms still, and so can give a smaller imaginary one. Positions are those of the molecule and the atoms that hold it, with the vacuum along +z."}, "known_errors": ["This method's transition states missed our check against measurements: r²SCAN+rVV10 put 18 of 19, mostly of small molecules on silicon and metals, lower against the gas than experiments do, and was off by 0.38 eV on average (76% of their mean size, or 3.7 decades in a rate at 250 °C), and rev-vdW-DF2 by 0.30 eV (59%). A second check judged r²SCAN+rVV10's mean errors by pass marks that we fixed beforehand. Its measurements are mostly of small molecules, and its desorptions mostly of weakly bound ones, near 200 K. The 55 free-energy barriers to desorption from metals were 22% off, mostly too high, which passes, but is no better than guessing one value for all (rev-vdW-DF2 was 30% off, mostly too low, and misses). Without Au and Ag r²SCAN+rVV10's error is 32%, which would miss. The 31 on bare oxides and graphite were 18% off, which passes (rev-vdW-DF2 was 29% off, and misses). The 20 prefactors of desorption were 1.5 decades off, mostly too high, which only just passes, but is no better than guessing one value for all. The 16 free-energy barriers to a first reaction on metals were 26% off, mostly too low, which misses (rev-vdW-DF2 was 26% off, mostly too low, and misses). The 14 free-energy barriers to a layer's decomposition on metals were 51% off, mostly too high, which misses, and is no better than guessing one value for all (rev-vdW-DF2 was 50% off, and misses). The worst was four times too high, in a perfect layer that left its fragments no free site, and 3 more layers gave no value. The 10 chances that a precursor reacts at a collision were 4.2 decades off, too high in 8, which misses, and is no better than guessing one value for all (rev-vdW-DF2 was 4.0 decades off, too high in 8, and misses). About half of those references are our estimates from the dose that saturates a face, whereas the calculation is for its best site. The 12 chances that H₂ or CH₄ reacts at a collision with a metal were 1.6 decades off, too high in 12, which passes (rev-vdW-DF2 was 1.0 decades off, too high in 10, and passes). The 43 full layers' densities were 27% off, which misses. On metals the outcome was right for 42 of 43 molecules that react on heating, and 18 of 27 that leave whole, which misses. Another 5 of its slowest cases hadn't ended. No rate was checked for a precursor of Mo, Ru or Hf, on a native oxide, or for any precursor on a layer.", "Outside the rates, energies are electronic ones, extrapolated to no smearing, with no zero-point, thermal or entropy terms and no spin–orbit coupling. They hold for this slab and coverage, and the slab's size wasn't varied for this case.", "The layer is one small, perfect patch, and its neighbours' rearranging adds noise to every energy. A molecule beside a gap, a step or an earlier loss may go much sooner. One that has made further bonds to the face or to its neighbours, which this layer leaves out, may go much later.", "These are calculated steps on ideal slabs, and no forecast of whether or where a film grows, even where the methods agree. A rule that we built on such steps called 22 of 50 published cases of selective deposition rightly (44%), where always saying “no selectivity” gets 25.", "The SiO₂ slab isn't in its lowest form. The values here count from the slab as it was prepared, unless they say otherwise."], "doubts": ["This is one patch of 1.5 nm² of one glass, whose sites differ from each other and from other patches'. It has strained small rings, and hollows about 5 Å deep.", "Some of these results are doubtful; see the notes after them."], "binding": {"value": {"quantity": "adsorption energy, which is negative where it binds. With its sign turned it's the barrier to desorption, if none lies in the way of adsorption", "eV": {"r²SCAN+rVV10": -0.61, "HSE06-D3(BJ)": -0.46, "optB88-vdW": -0.55, "rev-vdW-DF2": -0.53, "ωB97M-V": -0.55}, "agreement": "The slab's 5 methods with dispersion agree on the sign, and span 0.15 eV, or 25% of r²SCAN+rVV10's value."}, "held_by": "1 hydrogen bond between its O and the face's H, 1 hydrogen bond between its H and the face's O and 1 hydrogen bond between its H and the face's N", "shortest_distances_Å": {"its O to the face's H": 1.73, "its H to the face's O": 1.73, "its H to the face's N": 1.99}, "states": {"the surface alone": {"bonded_neighbours_Å": {"H95": "O94 0.98", "O96": "H97 1.03, Si74 1.61"}, "bader_charges_e": {"H95": 0.63, "O96": -1.5}, "gap_eV": {"r²SCAN+rVV10": 3.87, "HSE06-D3(BJ)": 4.79}, "band_edges_from_the_vacuum_eV": {"r²SCAN+rVV10": {"highest_filled": -5.01, "lowest_empty": -1.13}, "HSE06-D3(BJ)": {"highest_filled": -5.67, "lowest_empty": -0.88}}, "dipole_e_Å": 0.12}, "the free molecule": {"bonded_neighbours_Å": {"O153": "H154 0.96, H155 0.96", "H154": "O153 0.96"}, "bader_charges_e": {"O153": -1.13, "H154": 0.57}, "homo_lumo_gap_eV": {"r²SCAN+rVV10": 7.22, "HSE06-D3(BJ)": 7.97}}, "the bound molecule": {"bonded_neighbours_Å": {"H95": "O94 0.99", "O96": "H97 1.03, Si74 1.61", "O153": "H154 0.98, H155 0.98", "H154": "O153 0.98"}, "bader_charges_e": {"H95": 0.65, "O96": -1.5, "O153": -1.24, "H154": 0.62, "sum over the atoms from the gas": -0.02}, "gap_eV": {"r²SCAN+rVV10": 3.85, "HSE06-D3(BJ)": 4.76}, "dipole_e_Å": 0.21}}, "vibrations": {"method": "r²SCAN+rVV10, harmonic, with imaginary wavenumbers written as negative", "moving_atoms": "H4NO2", "zero_point_energy_less_the_reactants_eV": 0.12, "wavenumbers_per_cm": [3496, 3471, 3156, 2551, 1681, 1281, 1095, 1018, 1008, 940, 929, 792, 703, 641, 586, 491, 375, 279, 214, 202, 137]}, "positions_Å": "Si74 7.35 1.90 14.82; O94 9.33 4.25 14.58; H95 9.66 3.95 15.46; O96 7.21 2.81 16.14; H97 6.45 3.50 16.14; O153 9.63 3.41 17.11; H154 8.69 3.18 16.96; H155 10.04 2.58 17.42"}, "reactions": [{"sort": "the group's removal with the co-reactant", "equation": "C₄H₁₂NSi* + H₂O → C₄H₁₃NOSi + H*", "reacting_bonds": {"where_the_path's_search_began": "with its hydrogen going to an O atom bonded to two Si, for the first molecule that was tried", "bonds_to_form": ["Si135–O153", "H154–O98"], "bonds_to_break": ["O153–H154", "Si135–O98"]}, "outcome": "One saddle was found on the path.", "values": [{"quantity": "barrier, from the bound molecule to the highest saddle", "eV": {"r²SCAN+rVV10": 1.55, "HSE06-D3(BJ)": 1.51, "optB88-vdW": 1.47, "rev-vdW-DF2": 1.44, "ωB97M-V": 1.58}, "agreement": "The slab's 5 methods with dispersion span 0.14 eV, or 9% of r²SCAN+rVV10's value."}, {"quantity": "energy of the highest saddle, from the reactants apart", "eV": {"r²SCAN+rVV10": 0.93, "HSE06-D3(BJ)": 1.05, "optB88-vdW": 0.92, "rev-vdW-DF2": 0.92, "ωB97M-V": 1.04}, "agreement": "The slab's 5 methods with dispersion agree on the sign, and span 0.13 eV, or 14% of r²SCAN+rVV10's value."}, {"quantity": "reaction energy with all the products on the surface, from the reactants apart", "eV": {"r²SCAN+rVV10": -0.12, "HSE06-D3(BJ)": -0.03, "optB88-vdW": -0.1, "rev-vdW-DF2": -0.11, "ωB97M-V": -0.02}, "agreement": "The slab's 5 methods with dispersion agree on the sign, and span 0.10 eV, or 83% of r²SCAN+rVV10's value."}, {"quantity": "reaction energy with the by-product in the gas, from the reactants apart", "eV": {"r²SCAN+rVV10": 0.35, "HSE06-D3(BJ)": 0.47, "optB88-vdW": 0.52, "rev-vdW-DF2": 0.25, "ωB97M-V": 0.52}, "agreement": "The slab's 5 methods with dispersion agree on the sign, and span 0.27 eV, or 77% of r²SCAN+rVV10's value."}, {"quantity": "desorption energy of the by-product, which includes the surface's relaxation afterwards, with no barrier searched for", "eV": {"r²SCAN+rVV10": 0.47, "HSE06-D3(BJ)": 0.5, "optB88-vdW": 0.62, "rev-vdW-DF2": 0.37, "ωB97M-V": 0.54}, "agreement": "The slab's 5 methods with dispersion agree on the sign, and span 0.25 eV, or 53% of r²SCAN+rVV10's value."}], "states": [{"state": "the path's start", "is": "a minimum", "energy_eV": -0.31, "lengths_Å": {"Si135–O153": 3.3, "H154–O98": 1.9, "O153–H154": 0.97, "Si135–O98": 1.69}}, {"state": "the saddle", "is": "a saddle", "energy_eV": 0.93, "lengths_Å": {"Si135–O153": 1.86, "H154–O98": 1.45, "O153–H154": 1.04, "Si135–O98": 2.09}, "angles_deg": {"H154–O153–Si135": 91, "O98–Si135–O153": 69, "O153–H154–O98": 127, "Si135–O98–H154": 72}, "imaginary_wavenumber_per_cm": 239, "bonded_neighbours_Å": {"O98": "Si79 1.57, Si135 2.09", "Si135": "N145 1.72, O153 1.86, O98 2.09, C140 1.87, C136 1.90", "O153": "H155 0.98, H154 1.04, Si135 1.86", "H154": "O153 1.04"}, "bader_charges_e": {"O98": -1.6, "Si135": 3.09, "O153": -1.38, "H154": 0.67}, "gap_eV": {"r²SCAN+rVV10": 3.91, "HSE06-D3(BJ)": 4.84}, "dipole_e_Å": 0.05}, {"state": "the path's end", "is": "a minimum", "energy_eV": -0.12, "lengths_Å": {"Si135–O153": 1.67, "H154–O98": 0.97, "O153–H154": 1.8, "Si135–O98": 3.36}, "bonded_neighbours_Å": {"O98": "H154 0.97, Si79 1.59", "Si135": "O153 1.67, N145 1.71, C140 1.86, C136 1.86", "O153": "H155 0.97, Si135 1.67", "H154": "O98 0.97"}, "bader_charges_e": {"O98": -1.51, "Si135": 3.12, "O153": -1.45, "H154": 0.67}, "gap_eV": {"r²SCAN+rVV10": 3.85, "HSE06-D3(BJ)": 4.75}, "dipole_e_Å": 0.11}, {"state": "the surface after the step", "is": "a minimum", "lengths_Å": {"H154–O98": 0.97}, "bonded_neighbours_Å": {"O98": "H154 0.97, Si79 1.61", "H154": "O98 0.97"}, "bader_charges_e": {"O98": -1.46, "H154": 0.63}, "gap_eV": {"r²SCAN+rVV10": 3.75, "HSE06-D3(BJ)": 4.66}, "band_edges_from_the_vacuum_eV": {"r²SCAN+rVV10": {"highest_filled": -5.07, "lowest_empty": -1.32}, "HSE06-D3(BJ)": {"highest_filled": -5.75, "lowest_empty": -1.09}}, "dipole_e_Å": -0.03}, {"state": "the leaving gas", "is": "a molecule of SiC₄H₁₃NO", "lengths_Å": {"Si135–O153": 1.65}, "bonded_neighbours_Å": {"Si135": "O153 1.65, N145 1.72, C136 1.86, C140 1.86", "O153": "H155 0.96, Si135 1.65"}, "bader_charges_e": {"Si135": 3.12, "O153": -1.43}, "homo_lumo_gap_eV": {"r²SCAN+rVV10": 4.88, "HSE06-D3(BJ)": 5.26}}], "vibrations_at_its_top": {"method": "r²SCAN+rVV10, harmonic, with imaginary wavenumbers written as negative", "moving_atoms": "C4H14NO3Si", "zero_point_energy_less_the_reactants_eV": 0.07, "wavenumbers_per_cm": [3491, 3128, 3113, 3107, 3105, 3102, 3092, 3021, 3016, 3009, 2993, 2965, 2938, 2599, 1518, 1494, 1489, 1480, 1468, 1456, 1454, 1451, 1449, 1430, 1389, 1308, 1274, 1269, 1199, 1163, 1117, 1082, 1031, 1014, 895, 885, 860, 843, 802, 751, 740, 707, 668, 626, 598, 505, 470, 419, 402, 341, 333, 331, 314, 300, 282, 268, 257, 237, 216, 202, 185, 178, 130, 115, 89, 78, 56, 49, -226]}, "positions_Å": {"the saddle": "Si79 11.25 6.54 14.87; O98 11.65 5.39 15.86; Si135 12.33 4.59 17.66; C136 13.08 3.36 18.89; H137 13.18 3.83 19.87; H138 12.56 2.41 19.04; H139 14.09 3.09 18.56; C140 13.70 5.86 17.50; H141 13.26 6.86 17.45; H142 14.26 5.72 16.58; H143 14.39 5.81 18.34; C144 10.20 6.33 18.12; N145 10.91 5.12 18.46; C146 10.13 4.29 19.36; H147 10.85 7.04 17.60; H148 9.33 6.15 17.48; H149 9.84 6.82 19.04; H150 9.81 4.88 20.23; H151 10.72 3.45 19.74; H152 9.23 3.88 18.88; O153 12.27 3.29 16.33; H154 11.82 3.96 15.67; H155 11.82 2.42 16.38", "the surface after the step": "Si79 11.25 6.57 14.89; O98 11.57 5.35 15.90; H154 10.91 4.64 15.83"}}], "rates": {"about": "Rates are by transition-state theory, from each named method's energies on r²SCAN+rVV10's structures, with a value for each temperature. The spread is the range of the methods' logarithms. rev-vdW-DF2 and optB88-vdW are close kin, so their agreement shows little. Gases are ideal, with their translation, rigid rotation, symmetry number and spin. Calculated vibrations are r²SCAN+rVV10's harmonic ones, of the whole molecule and of the surface's light atoms that it engages. A small imaginary one counts as real, and any under 50 cm⁻¹ is raised to that. Every site is taken to cover 0.2 nm², to match the calculated one, to ignore its neighbours and to trap each molecule that strikes it while it's empty. Desorption follows from that by detailed balance. “At once” marks a constant over kT/h, about 10¹³ s⁻¹, where this theory fails and no spread is given. A reaction's rate is how fast an unreacted site is converted for good, if that were its only reaction. A layer's group that leaves as a molecule counts as lost only once it's in the gas. The rate includes the wait for a molecule, so it can't exceed the collisions, and methods that all reach that limit may still differ on the barrier. Tunnelling, other conformers and a weakly bound molecule's free gliding are left out, so the spread isn't the whole error. These are single steps on an ideal face, and not rates of growth.", "celsius": [150, 250, 350, 450], "gas_pressure_Pa": 10, "log10_collisions_with_a_site_per_second": [4.8, 4.7, 4.7, 4.7], "the_whole_molecule": {"vibrations": "calculated", "entropy_of_adsorption_J_per_mol_K_at_250_C_and_1_bar": -155, "desorption": {"log10_prefactor_per_second_at_250_C": 16.6, "arrhenius_activation_energy_eV_at_250_C": {"r²SCAN+rVV10": 0.51, "rev-vdW-DF2": 0.42, "optB88-vdW": 0.44, "ωB97M-V": 0.44}, "log10_rate_constant_per_second": {"r²SCAN+rVV10": [10.5, 11.7, 12.5, 13.0], "rev-vdW-DF2": [11.6, 12.5, "at once", "at once"], "optB88-vdW": [11.3, 12.3, 13.0, "at once"], "HSE06-D3(BJ)": [12.4, "at once", "at once", "at once"], "ωB97M-V": [11.3, 12.3, 13.0, "at once"], "spread": [1.9, null, null, null]}}, "log10_share_of_sites_taken_if_it_did_not_react": {"r²SCAN+rVV10": [-5.8, -7.0, -7.8, -8.4], "rev-vdW-DF2": [-6.8, -7.8, -8.5, -9.0], "optB88-vdW": [-6.5, -7.6, -8.3, -8.8], "HSE06-D3(BJ)": [-7.6, -8.5, -9.0, -9.4], "ωB97M-V": [-6.5, -7.6, -8.3, -8.8], "spread": [1.8, 1.5, 1.2, 1.0]}}, "reactions": [{"equation": "C₄H₁₂NSi* + H₂O → C₄H₁₃NOSi + H*", "vibrations": "calculated", "over_its_transition_state_from_the_bound_molecule": {"log10_prefactor_per_second_at_250_C": 12.0, "arrhenius_activation_energy_eV_at_250_C": {"r²SCAN+rVV10": 1.49, "rev-vdW-DF2": 1.39, "optB88-vdW": 1.41, "HSE06-D3(BJ)": 1.45, "ωB97M-V": 1.53}, "log10_rate_constant_per_second": {"r²SCAN+rVV10": [-5.7, -2.3, 0.0, 1.6], "rev-vdW-DF2": [-4.5, -1.4, 0.8, 2.3], "optB88-vdW": [-4.8, -1.6, 0.6, 2.2], "HSE06-D3(BJ)": [-5.3, -1.9, 0.3, 1.9], "ωB97M-V": [-6.2, -2.7, -0.3, 1.4], "spread": [1.7, 1.3, 1.1, 0.9]}}, "log10_reverse_rate_constant_per_second": {"r²SCAN+rVV10": [-1.3, 1.0, 2.6, 3.7], "rev-vdW-DF2": [-1.1, 1.2, 2.8, 3.9], "optB88-vdW": [-0.9, 1.3, 2.9, 4.0], "HSE06-D3(BJ)": [-1.7, 0.7, 2.4, 3.5], "ωB97M-V": [-1.4, 1.0, 2.5, 3.7], "spread": [0.8, 0.6, 0.5, 0.5]}, "desorption_of_its_by_product": {"log10_rate_constant_per_second": {"r²SCAN+rVV10": ["at once", "at once", "at once", "at once"], "rev-vdW-DF2": ["at once", "at once", "at once", "at once"], "optB88-vdW": [11.6, 12.8, "at once", "at once"], "HSE06-D3(BJ)": ["at once", "at once", "at once", "at once"], "ωB97M-V": [12.5, "at once", "at once", "at once"]}}, "log10_chance_that_a_colliding_molecule_reacts_before_it_leaves": {"r²SCAN+rVV10": [-16.3, -14.0, -12.5, -11.4], "rev-vdW-DF2": [-16.1, -13.9, -12.4, -11.3], "optB88-vdW": [-16.1, -13.9, -12.4, -11.3], "HSE06-D3(BJ)": [-17.6, -15.1, -13.4, -12.2], "ωB97M-V": [-17.5, -15.0, -13.3, -12.1], "spread": [1.5, 1.2, 1.0, 0.9]}, "log10_rate_per_site_per_second": {"r²SCAN+rVV10": [-11.5, -9.3, -7.8, -6.7], "rev-vdW-DF2": [-11.3, -9.2, -7.7, -6.6], "optB88-vdW": [-11.3, -9.2, -7.7, -6.6], "HSE06-D3(BJ)": [-12.8, -10.4, -8.7, -7.5], "ωB97M-V": [-12.7, -10.3, -8.7, -7.4], "spread": [1.5, 1.2, 1.0, 0.9]}}]}, "notes_on_the_results": {"doubts": ["The layer is crowded, in that its weakest molecule gains 0.5 eV less than a lone one in r²SCAN+rVV10. Any one molecule's loss can relieve that, so a fast loss may only thin the layer."]}, "run_times": ["r²SCAN+rVV10 relaxation, with the learned potential PET-MAD choosing the steps, 5 runs (135 to 155 atoms): 66 to 203 s each on 16 vCPUs (AMD EPYC, Intel Xeon).", "r²SCAN+rVV10 single point, with a search for lower electronic states, 8 runs (135 to 155 atoms): 52 to 140 s each on 16 vCPUs (AMD EPYC, Intel Xeon).", "r²SCAN+rVV10 relaxation of a molecule in the DFT code, with the learned potential PET-MAD choosing the steps, 2 runs (3 to 20 atoms): 14 to 49 s each on 8 vCPUs (AMD EPYC, Intel Xeon).", "r²SCAN+rVV10 single point of a molecule in the DFT code, with a search for lower electronic states, 2 runs (3 to 20 atoms): 15 to 60 s each on 8 vCPUs (AMD EPYC, Intel Xeon).", "search for the step's paths with the learned potential PET-MAD and D3(BJ) (155 atoms): 6,588 s on 32 vCPUs (AMD EPYC).", "r²SCAN+rVV10 search for saddles and their ends in the DFT code, with the learned potential PET-MAD choosing the steps (155 atoms): 518 s on 16 vCPUs (AMD EPYC).", "anneals by molecular dynamics, and relaxations with a learned potential, and not DFT (135 atoms): 24 s on one shared H100.", "rev-vdW-DF2 single point of a molecule in the DFT code, with a search for lower electronic states, 2 runs (3 to 20 atoms): 9 to 48 s each on 8 vCPUs (AMD EPYC, Intel Xeon).", "optB88-vdW single point of a molecule in the DFT code, with a search for lower electronic states, 2 runs (3 to 20 atoms): 16 to 49 s each on 8 vCPUs (AMD EPYC, Intel Xeon).", "HSE06-D3(BJ) single point of a molecule in the DFT code, with a search for lower electronic states (3 atoms): 10 s on 8 vCPUs (AMD EPYC).", "ωB97M-V single point of a molecule in the DFT code, with a search for lower electronic states (3 atoms): 44 s on 8 vCPUs (AMD EPYC).", "HSE06-D3(BJ) single point of a molecule in the DFT code, with a search for lower electronic states (20 atoms): 55 s on 16 vCPUs (Intel Xeon).", "ωB97M-V single point of a molecule in the DFT code, with a search for lower electronic states (20 atoms): 54 s on 16 vCPUs (AMD EPYC).", "rev-vdW-DF2 single point, with a search for lower electronic states (152 atoms): 101 s on 16 vCPUs (Intel Xeon).", "optB88-vdW single point, with a search for lower electronic states (152 atoms): 161 s on 16 vCPUs (Intel Xeon).", "HSE06-D3(BJ) single point, with a search for lower electronic states (152 atoms): 324 s on 16 vCPUs (AMD EPYC).", "ωB97M-V single point, with a search for lower electronic states (152 atoms): 546 s on 16 vCPUs (AMD EPYC).", "rev-vdW-DF2 single points on 4 structures in the DFT code, with a search for lower electronic states (155 atoms): 309 s on 16 vCPUs (AMD EPYC).", "optB88-vdW single points on 4 structures in the DFT code, with a search for lower electronic states (155 atoms): 537 s on 16 vCPUs (Intel Xeon).", "HSE06-D3(BJ) single points on 4 structures in the DFT code, with a search for lower electronic states (155 atoms): 3,033 s on 16 vCPUs (Intel Xeon).", "ωB97M-V single points on 4 structures in the DFT code, with a search for lower electronic states (155 atoms): 3,101 s on 16 vCPUs (AMD EPYC).", "r²SCAN+rVV10 force constants by finite differences in the DFT code, 11 runs (135 to 155 atoms): 211 to 2,153 s each on 16 vCPUs (AMD EPYC, Intel Xeon).", "r²SCAN+rVV10 force constants by finite differences in the DFT code, 2 runs (3 to 20 atoms): 57 to 1,154 s each on 8 vCPUs (AMD EPYC, Intel Xeon)."]}